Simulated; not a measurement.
{"formula": "Au3TaSe4", "space_group": "P-43m", "property": "lattice thermal conductivity", "of": {"temperature_K": 600}, "method": {"name": "the phonons' Boltzmann equation by relaxation times, with three-phonon and isotope scattering, and wave-like tunnelling between branches, on forces from r²SCAN+rVV10", "program": "The DFT code and phono3py 4.13, with our own scripts for the force constants", "known_error": "In our tests near 300 K, some in PBEsol, crystals that were too anharmonic for this method or had imaginary modes came out at 0.3 to 4 times the measured value."}, "notes": ["The crystal is taken as perfectly ordered, and any mixing of its elements on one kind of site, as in a solid solution, would usually lower the conductivity, and greatly if their masses differ widely.", "The values leave out spin–orbit coupling."], "caution": "Some of these results are doubtful; see the notes after them.", "values": {"conductivity_W_per_m_K": null}, "structure": {"cell": {"a": 6.012}, "sites": [["Au", "3c", 0, 0.5, 0.5], ["Ta", "1b", 0.5, 0.5, 0.5], ["Se", "4e", 0.259, 0.259, 0.259]], "relaxed_in": "r²SCAN+rVV10", "starting_structure": "a guess, made by putting other elements into another crystal's structure, and relaxing or resizing it with learned potentials"}, "ground_state": {"method": "r²SCAN+rVV10", "program": "dft", "energy_above_hull_meV_per_atom": 112, "magnetic_order": "none"}, "notes_on_the_results": {"notes": ["The conductivity isn't settled, since the fitted force constants give imaginary phonons, among them one of 4i cm⁻¹ at M (in the Brillouin zone of P-43m), with 82% of its kinetic energy on Au and 18% on Se, which may be the fit's error or a real instability.", "With the imaginary modes simply left out, phono3py gives 0.44 W/(m K) at 600 K, as a mean over directions. That is by relaxation times and tunnelling, and without four-phonon scattering. It may be far off, and counts as no value. In our test in DFT, five real crystals with modes of up to 110i cm⁻¹ came out at 0.3 to 1.9 times their measured conductivities.", "Its harmonic spectrum, by frozen waves, leaves it unsettled whether any mode is imaginary. The lowest came out at 5i cm⁻¹ at M.", "The remaining notes are on the crystal's structure and ground state.", "At its size, the gap in r²SCAN+rVV10 is typically 20 to 40% too narrow, by our tests, and can be under half the real one."]}, "run_times": {"this_property": ["Drawing of randomly displaced supercells: 1 s on 4 vCPUs (AMD EPYC).", "r²SCAN+rVV10 single point, 66 runs: from 8 s (32 atoms, 2×2×2 k-mesh) to 78 s (40 atoms, 18 k-points) on 16 vCPUs (Intel Xeon), summing to 22 min.", "r²SCAN+rVV10 single point, 16 runs: from 19 s (24 atoms, 2×2×2 k-mesh) to 35 s (32 atoms, 6 k-points) on 4 vCPUs (Intel Xeon), summing to 7.9 min.", "r²SCAN DFPT permittivity and Born charges with their ground state (8 atoms, 5×5×5 k-mesh, 7×7×7 k-mesh for the density and further k-points of its own for the field's response): 1.8 min on 4 vCPUs (Intel Xeon).", "phono3py, harmonic phonons, after a fit of force constants to given forces (8 atoms, 1,331 q-points): 10 s on 16 vCPUs (AMD EPYC).", "phono3py, phonon Boltzmann transport by relaxation times with three-phonon scattering, after a fit of force constants to given forces (8 atoms, 1,331 q-points): 33 s on 16 vCPUs (AMD EPYC).", "Together these used 6.8 vCPU-hours."]}}